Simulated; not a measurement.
{"formula": "PbSO4", "space_group": "Pnma", "property": "permittivity and refractive index", "units": {}, "notes": ["The starting structure is a measured one from the Crystallography Open Database, with 24 atoms in the primitive cell.", "A method without structure_from relaxed the crystal itself. Its time sums all of its runs on this crystal, with any search of magnetic orders. A method with structure_from starts from that ground state, whose runs its time leaves out, and so does one with relaxed_again_from, which then relaxes the crystal by its own method. Runs on elements and free atoms, which many crystals share, are mostly left out too. Machines differ, so like runs' times can differ severalfold. K-points are counted before symmetry."], "notes_on_several_methods": [{"methods": ["B3LYP", "HSE06", "HSE06+D3", "HSEsol", "PBE0", "r²SCAN0", "r²SCANh"], "note": "The force constants come from a coarser k-mesh than usual, and are corrected by the change that r²SCAN shows between the two."}], "caution": "Some of these results are doubtful; see the notes after them.", "calculated": {"the local density approximation": [{"method": "LDA", "program": "our DFT code", "structure_from": "LDA", "calculation": "the dielectric response", "qualified_as": {"refractive index": "of the electrons alone, at long wavelengths", "birefringence": "of the electrons alone, at long wavelengths; in size"}, "caution": "Some of these results are doubtful; see the notes after them.", "values": {"electronic permittivity": 3.9, "refractive index": 1.97, "birefringence": 0.0249}, "details": {"electronic permittivity": "a mean over directions, with 3.95 along a, 3.85 along b and 3.89 along c of the calculated Pnma cell", "refractive index": "a mean over directions, with 1.99 along a, 1.96 along b and 1.97 along c of the calculated Pnma cell"}, "vCPU_hours": 0.5, "longest_run": "Our DFT code, LDA DFPT Γ-point phonons, permittivity and Born charges with their ground state (24 atoms, 36 k-points, 144-point k-mesh for the field's response in a reduced basis): 1.9 min on 16 vCPUs (AMD EPYC)", "notes_on_the_results": {"notes": ["A vibration at Γ is imaginary, at 28i cm⁻¹, so in LDA the crystal would distort, unless zero-point motion or heat holds it.", "Other imaginary ones lie at 7i cm⁻¹."]}}], "GGAs": [{"method": "BLYP", "program": "our DFT code", "structure_from": "BLYP", "calculation": "the dielectric response", "qualified_as": {"refractive index": "of the electrons alone, at long wavelengths", "birefringence": "of the electrons alone, at long wavelengths; in size"}, "caution": "Some of these results are doubtful; see the notes after them.", "values": {"electronic permittivity": 3.46, "refractive index": 1.86, "birefringence": 0.0366}, "details": {"electronic permittivity": "a mean over directions, with 3.49 along a, 3.52 along b and 3.38 along c of the calculated Pnma cell", "refractive index": "a mean over directions, with 1.87 along a, 1.88 along b and 1.84 along c of the calculated Pnma cell"}, "vCPU_hours": 0.62, "longest_run": "Our DFT code, BLYP DFPT Γ-point phonons, permittivity and Born charges with their ground state (24 atoms, 24 k-points, 96-point k-mesh for the field's response in a reduced basis): 2.3 min on 16 vCPUs (AMD EPYC)", "notes_on_the_results": {"notes": ["A vibration at Γ is imaginary, at 36i cm⁻¹, so in BLYP the crystal would distort, unless zero-point motion or heat holds it."]}}, {"method": "PBE", "program": "our DFT code", "structure_from": "PBE", "calculation": "the dielectric response", "qualified_as": {"refractive index": "of the electrons alone, at long wavelengths", "birefringence": "of the electrons alone, at long wavelengths; in size"}, "caution": "Some of these results are doubtful; see the notes after them.", "values": {"electronic permittivity": 3.63, "refractive index": 1.9, "birefringence": 0.0304}, "details": {"electronic permittivity": "a mean over directions, with 3.68 along a, 3.64 along b and 3.56 along c of the calculated Pnma cell", "refractive index": "a mean over directions, with 1.92 along a, 1.91 along b and 1.89 along c of the calculated Pnma cell"}, "vCPU_hours": 0.7, "longest_run": "Our DFT code, PBE DFPT Γ-point phonons, permittivity and Born charges with their ground state (24 atoms, 36 k-points, 96-point k-mesh for the field's response in a reduced basis): 2.6 min on 16 vCPUs (AMD EPYC)", "notes_on_the_results": {"notes": ["A vibration at Γ is imaginary, at 36i cm⁻¹, so in PBE the crystal would distort, unless zero-point motion or heat holds it.", "Other imaginary ones lie at 12i cm⁻¹."]}}, {"method": "PBEsol", "program": "our DFT code", "structure_from": "PBEsol", "calculation": "the dielectric response", "qualified_as": {"refractive index": "of the electrons alone, at long wavelengths", "birefringence": "of the electrons alone, at long wavelengths; in size"}, "caution": "Some of these results are doubtful; see the notes after them.", "values": {"electronic permittivity": 3.83, "refractive index": 1.96, "birefringence": 0.0221}, "details": {"electronic permittivity": "a mean over directions, with 3.88 along a, 3.8 along b and 3.8 along c of the calculated Pnma cell", "refractive index": "a mean over directions, with 1.97 along a, 1.95 along b and 1.95 along c of the calculated Pnma cell"}, "vCPU_hours": 0.89, "longest_run": "Our DFT code, PBEsol DFPT Γ-point phonons, permittivity and Born charges with their ground state (24 atoms, 36 k-points, 144-point k-mesh for the field's response in a reduced basis): 3.3 min on 16 vCPUs (AMD EPYC)", "notes_on_the_results": {"notes": ["A vibration at Γ is imaginary, at 34i cm⁻¹, so in PBEsol the crystal would distort, unless zero-point motion or heat holds it.", "Other imaginary ones lie at 21i cm⁻¹."]}}, {"method": "revPBE", "program": "our DFT code", "structure_from": "revPBE", "calculation": "the dielectric response", "qualified_as": {"refractive index": "of the electrons alone, at long wavelengths", "birefringence": "of the electrons alone, at long wavelengths; in size"}, "caution": "Some of these results are doubtful; see the notes after them.", "values": {"electronic permittivity": 3.35, "refractive index": 1.83, "birefringence": 0.0575}, "details": {"electronic permittivity": "a mean over directions, with 3.33 along a, 3.46 along b and 3.25 along c of the calculated Pnma cell", "refractive index": "a mean over directions, with 1.83 along a, 1.86 along b and 1.8 along c of the calculated Pnma cell"}, "vCPU_hours": 0.97, "longest_run": "Our DFT code, revPBE DFPT Γ-point phonons, permittivity and Born charges with their ground state (24 atoms, 24 k-points, 96-point k-mesh for the field's response in a reduced basis): 3.6 min on 16 vCPUs (Intel Xeon)", "notes_on_the_results": {"notes": ["A vibration at Γ is imaginary, at 22i cm⁻¹, so in revPBE the crystal would distort, unless zero-point motion or heat holds it."]}}, {"method": "RPBE", "program": "our DFT code", "structure_from": "RPBE", "calculation": "the dielectric response", "qualified_as": {"refractive index": "of the electrons alone, at long wavelengths", "birefringence": "of the electrons alone, at long wavelengths; in size"}, "caution": "Some of these results are doubtful; see the notes after them.", "values": {"electronic permittivity": 3.26, "refractive index": 1.81, "birefringence": 0.0612}, "details": {"electronic permittivity": "a mean over directions, with 3.21 along a, 3.4 along b and 3.18 along c of the calculated Pnma cell", "refractive index": "a mean over directions, with 1.79 along a, 1.84 along b and 1.78 along c of the calculated Pnma cell"}, "vCPU_hours": 0.76, "longest_run": "Our DFT code, RPBE DFPT Γ-point phonons, permittivity and Born charges with their ground state (24 atoms, 24 k-points, 96-point k-mesh for the field's response in a reduced basis): 2.8 min on 16 vCPUs (AMD EPYC)", "notes_on_the_results": {"notes": ["The static permittivity is too unsure to count as a result. It rests on a polar vibration so soft, at 31 cm⁻¹, that a small error in the forces would change it by more than a fifth."]}}], "GGAs with dispersion forces": [{"method": "PBE+D3", "program": "our DFT code", "structure_from": "PBE+D3", "calculation": "the dielectric response", "qualified_as": {"refractive index": "of the electrons alone, at long wavelengths", "birefringence": "of the electrons alone, at long wavelengths; in size"}, "caution": "Some of these results are doubtful; see the notes after them.", "values": {"electronic permittivity": 3.73, "refractive index": 1.93, "birefringence": 0.0231}, "details": {"electronic permittivity": "a mean over directions, with 3.77 along a, 3.69 along b and 3.72 along c of the calculated Pnma cell", "refractive index": "a mean over directions, with 1.94 along a, 1.92 along b and 1.93 along c of the calculated Pnma cell"}, "vCPU_hours": 0.72, "longest_run": "Our DFT code, PBE+D3 DFPT Γ-point phonons, permittivity and Born charges with their ground state (24 atoms, 36 k-points, 144-point k-mesh for the field's response in a reduced basis): 2.7 min on 16 vCPUs (AMD EPYC)", "notes_on_the_results": {"notes": ["A vibration at Γ is imaginary, at 32i cm⁻¹, so in PBE+D3 the crystal would distort, unless zero-point motion or heat holds it.", "Other imaginary ones lie at 31i cm⁻¹.", "D3's coefficients change steeply with this crystal's size, which may have given it a false cell, energy, modulus or magnetic order."]}}, {"method": "revPBE+D3", "program": "our DFT code", "structure_from": "revPBE+D3", "calculation": "the dielectric response", "qualified_as": {"refractive index": "of the electrons alone, at long wavelengths", "birefringence": "of the electrons alone, at long wavelengths; in size"}, "caution": "Some of these results are doubtful; see the notes after them.", "values": {"electronic permittivity": 3.68, "refractive index": 1.92, "birefringence": 0.0198}, "details": {"electronic permittivity": "a mean over directions, with 3.73 along a, 3.65 along b and 3.67 along c of the calculated Pnma cell", "refractive index": "a mean over directions, with 1.93 along a, 1.91 along b and 1.92 along c of the calculated Pnma cell"}, "vCPU_hours": 0.72, "longest_run": "Our DFT code, revPBE+D3 DFPT Γ-point phonons, permittivity and Born charges with their ground state (24 atoms, 36 k-points, 144-point k-mesh for the field's response in a reduced basis): 2.7 min on 16 vCPUs (AMD EPYC)", "notes_on_the_results": {"notes": ["A vibration at Γ is imaginary, at 26i cm⁻¹, so in revPBE+D3 the crystal would distort, unless zero-point motion or heat holds it.", "Other imaginary ones lie at 26i cm⁻¹.", "D3's coefficients change steeply with this crystal's size, which may have given it a false cell, energy, modulus or magnetic order."]}}], "meta-GGAs": [{"method": "r²SCAN", "program": "our DFT code", "structure_from": "r²SCAN", "calculation": "the dielectric response", "qualified_as": {"refractive index": "of the electrons alone, at long wavelengths", "birefringence": "of the electrons alone, at long wavelengths; in size"}, "caution": "Some of these results are doubtful; see the notes after them.", "values": {"electronic permittivity": 3.52, "refractive index": 1.88, "birefringence": 0.0191}, "details": {"electronic permittivity": "a mean over directions, with 3.57 along a, 3.51 along b and 3.49 along c of the calculated Pnma cell", "refractive index": "a mean over directions, with 1.89 along a, 1.87 along b and 1.87 along c of the calculated Pnma cell"}, "vCPU_hours": 1.2, "longest_run": "Our DFT code, r²SCAN DFPT Γ-point phonons, permittivity and Born charges with their ground state (24 atoms, 36 k-points, 144-point k-mesh for the field's response in a reduced basis): 4.5 min on 16 vCPUs (AMD EPYC)", "notes_on_the_results": {"notes": ["A vibration at Γ is imaginary, at 21i cm⁻¹, so in r²SCAN the crystal would distort, unless zero-point motion or heat holds it."]}}, {"method": "r²SCAN", "program": "VASP 6.6.1", "structure_from": "r²SCAN", "calculation": "the dielectric response", "qualified_as": {"refractive index": "of the electrons alone, at long wavelengths", "birefringence": "of the electrons alone, at long wavelengths; in size"}, "notes": ["VASP calculated the response to a field from finite fields, and the vibrations at Γ from displacements in r²SCAN, for the crystal as our DFT code relaxed it."], "caution": "Some of these results are doubtful; see the notes after them.", "values": {"static permittivity": 43.2, "electronic permittivity": 3.51, "refractive index": 1.87, "birefringence": 0.0191}, "details": {"static permittivity": "a mean over directions, with 31.9 along a, 72.7 along b and 25.2 along c of the calculated Pnma cell", "electronic permittivity": "a mean over directions, with 3.55 along a, 3.5 along b and 3.48 along c of the calculated Pnma cell", "refractive index": "a mean over directions, with 1.89 along a, 1.87 along b and 1.87 along c of the calculated Pnma cell"}, "notes_on_the_results": {"notes": ["No mean frequency of the polar vibrations is given, since the lowest vibration came out imaginary.", "The lowest frequency is too near zero to tell whether the crystal would distort, since for such a vibration a real one under 20 cm⁻¹ can't be told from an imaginary one."]}}, {"method": "r²SCAN", "program": "our DFT code", "structure_from": "r²SCAN+rVV10", "calculation": "the dielectric response", "qualified_as": {"refractive index": "of the electrons alone, at long wavelengths", "birefringence": "of the electrons alone, at long wavelengths; in size"}, "caution": "Some of these results are doubtful; see the notes after them.", "values": {"electronic permittivity": 3.57, "refractive index": 1.89, "birefringence": 0.0176}, "details": {"electronic permittivity": "a mean over directions, with 3.62 along a, 3.55 along b and 3.56 along c of the calculated Pnma cell", "refractive index": "a mean over directions, with 1.9 along a, 1.88 along b and 1.89 along c of the calculated Pnma cell"}, "vCPU_hours": 2.6, "longest_run": "Our DFT code, r²SCAN+rVV10 finite-difference Γ-point phonons with their ground state (24 atoms, 36 k-points): 7.9 min on 16 vCPUs (Intel Xeon)", "notes_on_the_results": {"notes": ["The static permittivity is too unsure to count as a result. It rests on a polar vibration so soft, at 37 cm⁻¹, that a small error in the forces would change it by more than a fifth."]}}, {"method": "r²SCAN", "program": "our DFT code", "structure_from": "r²SCAN+D4", "calculation": "the dielectric response", "qualified_as": {"refractive index": "of the electrons alone, at long wavelengths", "birefringence": "of the electrons alone, at long wavelengths; in size"}, "caution": "Some of these results are doubtful; see the notes after them.", "values": {"electronic permittivity": 3.55, "refractive index": 1.88, "birefringence": 0.0179}, "details": {"electronic permittivity": "a mean over directions, with 3.59 along a, 3.53 along b and 3.53 along c of the calculated Pnma cell", "refractive index": "a mean over directions, with 1.9 along a, 1.88 along b and 1.88 along c of the calculated Pnma cell"}, "vCPU_hours": 0.83, "longest_run": "Our DFT code, r²SCAN DFPT permittivity and Born charges with their ground state (24 atoms, 36 k-points, 144-point k-mesh for the field's response in a reduced basis): 99 s on 16 vCPUs (AMD EPYC)", "notes_on_the_results": {"notes": ["The static permittivity is too unsure to count as a result. It rests on a polar vibration so soft, at 31 cm⁻¹, that a small error in the forces would change it by more than a fifth."]}}, {"method": "r²SCAN+D3", "program": "our DFT code", "structure_from": "r²SCAN+D3", "calculation": "the dielectric response", "qualified_as": {"refractive index": "of the electrons alone, at long wavelengths", "birefringence": "of the electrons alone, at long wavelengths; in size"}, "caution": "Some of these results are doubtful; see the notes after them.", "values": {"electronic permittivity": 3.56, "refractive index": 1.89, "birefringence": 0.0172}, "details": {"electronic permittivity": "a mean over directions, with 3.6 along a, 3.53 along b and 3.54 along c of the calculated Pnma cell", "refractive index": "a mean over directions, with 1.9 along a, 1.88 along b and 1.88 along c of the calculated Pnma cell"}, "vCPU_hours": 2.4, "longest_run": "Our DFT code, r²SCAN+D3 DFPT Γ-point phonons, permittivity and Born charges with their ground state (24 atoms, 36 k-points, 144-point k-mesh for the field's response in a reduced basis): 8.9 min on 16 vCPUs (Intel Xeon)", "notes_on_the_results": {"notes": ["The static permittivity is too unsure to count as a result. It rests on a polar vibration so soft, at 30 cm⁻¹, that a small error in the forces would change it by more than a fifth."]}}], "hybrid functionals": [{"method": "B3LYP", "program": "our DFT code", "structure_from": "B3LYP", "calculation": "the dielectric response", "qualified_as": {"refractive index": "of the electrons alone, at long wavelengths", "birefringence": "of the electrons alone, at long wavelengths; in size"}, "caution": "Some of these results are doubtful; see the notes after them.", "values": {"electronic permittivity": 3.2, "refractive index": 1.79, "birefringence": 0.0253}, "details": {"electronic permittivity": "a mean over directions, with 3.22 along a, 3.23 along b and 3.14 along c of the calculated Pnma cell", "refractive index": "a mean over directions, with 1.79 along a, 1.8 along b and 1.77 along c of the calculated Pnma cell"}, "vCPU_hours": 9.4, "longest_run": "Our DFT code, B3LYP DFPT Γ-point phonons with their ground state (24 atoms, 12 k-points): 24 min on 16 vCPUs (AMD EPYC)", "notes_on_the_results": {"notes": ["A vibration at Γ is imaginary, at 28i cm⁻¹, so in B3LYP the crystal would distort, unless zero-point motion or heat holds it."]}}, {"method": "HSE06", "program": "our DFT code", "structure_from": "HSE06", "calculation": "the dielectric response", "qualified_as": {"refractive index": "of the electrons alone, at long wavelengths", "birefringence": "of the electrons alone, at long wavelengths; in size"}, "caution": "Some of these results are doubtful; see the notes after them.", "values": {"electronic permittivity": 3.26, "refractive index": 1.81, "birefringence": 0.0223}, "details": {"electronic permittivity": "a mean over directions, with 3.29 along a, 3.29 along b and 3.21 along c of the calculated Pnma cell", "refractive index": "a mean over directions, with 1.81 along a, 1.81 along b and 1.79 along c of the calculated Pnma cell"}, "vCPU_hours": 13, "longest_run": "Our DFT code, HSE06 DFPT Γ-point phonons with their ground state (24 atoms, 12 k-points): 25 min on 16 vCPUs (AMD EPYC)", "notes_on_the_results": {"notes": ["A vibration at Γ is imaginary, at 25i cm⁻¹, so in HSE06 the crystal would distort, unless zero-point motion or heat holds it."]}}, {"method": "HSE06+D3", "program": "our DFT code", "structure_from": "HSE06+D3", "calculation": "the dielectric response", "qualified_as": {"refractive index": "of the electrons alone, at long wavelengths", "birefringence": "of the electrons alone, at long wavelengths; in size"}, "caution": "Some of these results are doubtful; see the notes after them.", "values": {"electronic permittivity": 3.34, "refractive index": 1.83, "birefringence": 0.0183}, "details": {"electronic permittivity": "a mean over directions, with 3.38 along a, 3.31 along b and 3.33 along c of the calculated Pnma cell", "refractive index": "a mean over directions, with 1.84 along a, 1.82 along b and 1.83 along c of the calculated Pnma cell"}, "vCPU_hours": 7.4, "longest_run": "Our DFT code, HSE06+D3 DFPT Γ-point phonons with their ground state (24 atoms, 12 k-points): 12 min on 16 vCPUs (AMD EPYC)", "notes_on_the_results": {"notes": ["A vibration at Γ is imaginary, at 32i cm⁻¹, so in HSE06+D3 the crystal would distort, unless zero-point motion or heat holds it.", "Other imaginary ones lie at 29i, 28i and 7i cm⁻¹.", "D3's coefficients change steeply with this crystal's size, which may have given it a false cell, energy, modulus or magnetic order."]}}, {"method": "HSEsol", "program": "our DFT code", "structure_from": "HSEsol", "calculation": "the dielectric response", "qualified_as": {"refractive index": "of the electrons alone, at long wavelengths", "birefringence": "of the electrons alone, at long wavelengths; in size"}, "caution": "Some of these results are doubtful; see the notes after them.", "values": {"electronic permittivity": 3.42, "refractive index": 1.85, "birefringence": 0.0205}, "details": {"electronic permittivity": "a mean over directions, with 3.46 along a, 3.41 along b and 3.38 along c of the calculated Pnma cell", "refractive index": "a mean over directions, with 1.86 along a, 1.85 along b and 1.84 along c of the calculated Pnma cell"}, "vCPU_hours": 8.1, "longest_run": "Our DFT code, HSEsol DFPT Γ-point phonons with their ground state (24 atoms, 12 k-points): 17 min on 16 vCPUs (AMD EPYC)", "notes_on_the_results": {"notes": ["A vibration at Γ is imaginary, at 29i cm⁻¹, so in HSEsol the crystal would distort, unless zero-point motion or heat holds it."]}}, {"method": "PBE0", "program": "our DFT code", "structure_from": "PBE0", "calculation": "the dielectric response", "qualified_as": {"refractive index": "of the electrons alone, at long wavelengths", "birefringence": "of the electrons alone, at long wavelengths; in size"}, "caution": "Some of these results are doubtful; see the notes after them.", "values": {"electronic permittivity": 3.27, "refractive index": 1.81, "birefringence": 0.0222}, "details": {"electronic permittivity": "a mean over directions, with 3.3 along a, 3.29 along b and 3.22 along c of the calculated Pnma cell", "refractive index": "a mean over directions, with 1.82 along a, 1.81 along b and 1.79 along c of the calculated Pnma cell"}, "vCPU_hours": 9.1, "longest_run": "Our DFT code, PBE0 DFPT Γ-point phonons with their ground state (24 atoms, 12 k-points): 20 min on 16 vCPUs (AMD EPYC)", "notes_on_the_results": {"notes": ["A vibration at Γ is imaginary, at 25i cm⁻¹, so in PBE0 the crystal would distort, unless zero-point motion or heat holds it."]}}, {"method": "r²SCAN0", "program": "our DFT code", "structure_from": "r²SCAN0", "calculation": "the dielectric response", "qualified_as": {"refractive index": "of the electrons alone, at long wavelengths", "birefringence": "of the electrons alone, at long wavelengths; in size"}, "caution": "Some of these results are doubtful; see the notes after them.", "values": {"electronic permittivity": 3.26, "refractive index": 1.81, "birefringence": 0.0177}, "details": {"electronic permittivity": "a mean over directions, with 3.3 along a, 3.26 along b and 3.23 along c of the calculated Pnma cell", "refractive index": "a mean over directions, with 1.82 along a, 1.81 along b and 1.8 along c of the calculated Pnma cell"}, "vCPU_hours": 7.5, "longest_run": "Our DFT code, r²SCAN0 DFPT Γ-point phonons with their ground state (24 atoms, 12 k-points): 14 min on 16 vCPUs (AMD EPYC)", "notes_on_the_results": {"notes": ["The static permittivity is too unsure to count as a result. It rests on a polar vibration so soft, at 39 cm⁻¹, that a small error in the forces would change it by more than a fifth."]}}, {"method": "r²SCANh", "program": "our DFT code", "structure_from": "r²SCANh", "calculation": "the dielectric response", "qualified_as": {"refractive index": "of the electrons alone, at long wavelengths", "birefringence": "of the electrons alone, at long wavelengths; in size"}, "caution": "Some of these results are doubtful; see the notes after them.", "values": {"electronic permittivity": 3.4, "refractive index": 1.85, "birefringence": 0.019}, "details": {"electronic permittivity": "a mean over directions, with 3.44 along a, 3.4 along b and 3.37 along c of the calculated Pnma cell", "refractive index": "a mean over directions, with 1.86 along a, 1.84 along b and 1.84 along c of the calculated Pnma cell"}, "vCPU_hours": 8.0, "longest_run": "Our DFT code, r²SCANh DFPT Γ-point phonons with their ground state (24 atoms, 12 k-points): 17 min on 16 vCPUs (AMD EPYC)", "notes_on_the_results": {"notes": ["The static permittivity is too unsure to count as a result. It rests on a polar vibration so soft, at 34 cm⁻¹, that a small error in the forces would change it by more than a fifth."]}}]}, "notes_on_the_results": {"notes_on_several_methods": [{"methods": ["LDA", "BLYP", "PBE", "PBEsol", "revPBE", "PBE+D3", "revPBE+D3", "r²SCAN in our DFT code, on the structure from r²SCAN", "B3LYP", "HSE06", "HSE06+D3", "HSEsol", "PBE0"], "note": "The static permittivity is too unsure to count as a result."}, {"methods": ["B3LYP", "HSE06", "HSE06+D3", "HSEsol", "PBE0", "r²SCAN0", "r²SCANh"], "note": "The field's k-mesh was a little too coarse. So the response is corrected by two thirds of the change that r²SCAN shows from that mesh to a converged one, since HSE06's electronic permittivity changed by about that share in our tests."}]}}